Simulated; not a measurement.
{"formula": "KI", "space_group": "Fm-3m", "property": "sound speeds, the Debye temperature, and rough estimates of the thermal conductivity", "method": {"name": "Christoffel's equation for sound, starting from the crystal as relaxed in r²SCAN", "program": "VASP 6.6.1", "run_in": "r²SCAN", "by_quantity": ["Debye temperature, longitudinal speed of sound, transverse speed of sound: r²SCAN, from the elastic constants"], "in_general": "The elastic constants, from strained cells in the ground state's own method, give the speeds and the Debye temperature. Cahill's model gives the conductivity of a glass, and Slack's formula a rough one for the crystal, with no scattering calculated and the anharmonicity guessed from Poisson's ratio. In our test on 51 measured crystals, with r²SCAN's elastic constants, Slack's was typically off by a factor of 2.6, either way. The ground state's own program gives the stresses. Our own scripts fit the elastic constants to them, and apply the published formulas."}, "values": {"longitudinal_sound_speed_of_a_polycrystal_in_km/s": 2.62, "shear_sound_speed_of_a_polycrystal_in_km/s": 1.47, "Debye_mean_of_the_sound_speeds_in_km/s": 1.57, "highest_sound_speed_in_any_direction_in_km/s": 3.13, "lowest_sound_speed_in_any_direction_in_km/s": 1.13, "acoustic_impedance_of_a_polycrystal_in_MRayl": 8.1, "Debye_temperature_from_the_elastic_constants_in_K": 132, "least_lattice_thermal_conductivity_at_300_K_by_Cahill's_model_in_W/(m_K)": 0.24, "lattice_thermal_conductivity_at_300_K_by_Slack's_formula_in_W/(m_K)": 1.7}, "structure": {"cell": {"a": 7.09}, "sites": [["K", "4a", 0, 0, 0], ["I", "4b", 0.5, 0.5, 0.5]], "relaxed_in": "r²SCAN", "starting_structure": "a measured one from the Crystallography Open Database"}, "notes_on_the_results": {"notes": ["Sound, from the elastic constants by VASP's r²SCAN: in a polycrystal 2.62 km/s lengthwise and 1.47 in shear, from a bulk modulus of 12.4 GPa, a shear modulus of 6.6 GPa and a density of 3.09 g/cm³. Its acoustic impedance is 8.1 MRayl.", "The three waves' speeds in km/s are 3.13, 1.13 and 1.13 along a. Over all directions they range from 1.13 to 3.13.", "Debye temperature: 132 K, from a mean speed of 1.57 km/s, which is over the single crystal's directions and weights the slowest waves most.", "Cahill's model gives 0.24 W/(m K) at 300 K for the conductivity that its lattice would have as a glass, which is roughly the least that it could have.", "Slack's formula gives 1.7 W/(m K) at 300 K, for 2 atoms in the primitive cell and a Grüneisen parameter of 1.61, which is only guessed from Poisson's ratio, 0.27. No scattering of phonons was calculated."]}, "run_times": {"this_calculation": ["The learned potential PET-OMat, finite-difference Hessian to precondition DFT's relaxation, 2 runs (2 atoms): 1 s each on 4 vCPUs (AMD EPYC).", "VASP, r²SCAN relaxation in a fixed cell for the elastic constants, 2 runs (2 atoms, 6×6×6 k-mesh, 1 step): 28 to 30 s each on 4 vCPUs (AMD EPYC).", "Together these used 4.0 vCPU-minutes."]}}